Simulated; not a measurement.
{"formula": "Tl2AmP2S7", "space_group": "C2/m", "property": "Bader charges", "method": {"name": "r²SCAN+rVV10, with Bader's analysis of the density", "program": "our DFT code", "known_error": "In our tests on over 100 crystals, our DFT code's and VASP's mean charges of an element differed by 0.01 e in the median, and by about 0.3 e at most, in perchlorates, where our DFT code's match a calculation with all the electrons."}, "notes": ["Sites are numbered by element in the order of the structure's list, and are given only where an element's atoms differ by 0.05 e or more.", "A Bader charge is not an oxidation state: in a salt it's usually smaller, and in an alloy it also counts how the atoms share the space.", "Our own script averages the atoms' charges, and gives any maximum of the density on a bond between two like atoms of a non-metal or metalloid to those atoms.", "The values leave out spin–orbit coupling.", "The remaining notes are on the crystal's structure and ground state.", "Nearly all the compounds of Am from which the hull is built are copies of like elements' compounds, so a missing competing phase is likelier than usual.", "A partly filled 5f shell has several states in r²SCAN, and a calculation can end in one that is up to 0.1 eV per atom above the lowest, with another gap and another ranking of the magnetic orders. In our tests against measurement, r²SCAN bound trivalent americium too weakly, by about 0.8 eV for each Am atom, and tetravalent by 0.4. So it can make americium divalent where it really isn't.", "The ground state's moments on americium are the spins alone, without the orbital moments that spin–orbit coupling brings. In trivalent americium, the usual kind, the orbital moment cancels the spin, so americium may really have no moment.", "r²SCAN puts the filled 5f levels of americium too high and the empty ones too low, so the real gap may be much wider than r²SCAN's.", "The ground state's band edges weren't searched for again with spin–orbit coupling, so its gap with that may be too wide. The ground state's two gaps alone don't show whether spin–orbit coupling has inverted the bands.", "With spin–orbit coupling a gap in r²SCAN+rVV10 is usually too narrow, unless the bands are inverted, so it needn't be nearer the real one than the gap without.", "r²SCAN+rVV10 can choose the wrong magnetic order, or give one to a crystal that really has none."], "structure": {"cell": {"a": 20.15, "b": 6.59, "c": 9.437, "beta": 108.74}, "sites": [["Tl", "4i", 0.0138, 0, 0.2549], ["Tl", "4i", 0.314, 0, 0.6863], ["Am", "4i", 0.3499, 0, 0.1631], ["P", "4i", 0.1651, 0, 0.0612], ["P", "4i", 0.4504, 0, 0.5253], ["S", "4i", 0.2176, 0, 0.9078], ["S", "4i", 0.2321, 0, 0.2736], ["S", "4i", 0.4808, 0, 0.749], ["S", "8j", 0.1027, 0.2502, 0.5756], ["S", "8j", 0.1005, 0.2468, 0.0265]], "relaxed_in": "r²SCAN+rVV10", "starting_structure": "a guess, made by putting other elements into another crystal's structure, with its cell estimated from like compounds, by learned potentials and a fit to DFT's volumes"}, "values": {"mean_charges_e": {"Tl": 0.7, "Am": 1.81, "P": 1.54, "S": -0.9}, "charges_of_unlike_sites_e": {"P1": 1.66, "P2": 1.43, "S1": -0.93, "S2": -0.91, "S3": -0.94, "S4": -0.87, "S5": -0.88}, "mean_basin_volumes_Å3": {"Tl": 31.4, "Am": 20.2, "P": 9.8, "S": 27.7}}, "ground_state": {"method": "r²SCAN+rVV10", "program": "our DFT code", "energy_above_hull_meV_per_atom": 0, "magnetic_order": "antiferromagnetic"}, "run_times": {"this_property": ["Our DFT code, r²SCAN+rVV10 single point with Bader charges (48 atoms, 32 k-points, spin-polarised): 5.7 min on 16 vCPUs (Intel Xeon)."]}}